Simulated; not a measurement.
{"material": "amorphous MgSiO₃ on Ge₇Sn", "family": "amorphous insulators on silicon, germanium and other cubic channels", "design": {"channel": "Ge7Sn", "host": "Mg", "guest": "Si", "share": 0.5, "nitrogen": 0}, "what": "one periodic stack of amorphous MgSiO₃ and Ge₇Sn(001), with two interfaces", "formula": "Mg31Sn12Ge76O109Si31", "method": "A stack is periodic, with two abrupt interfaces on Ge₇Sn(001), and has no native oxide, interlayer, hydrogen or fixed charge. The insulator has just enough extra anions to take the electrons of the faces' cut bonds. The channel is an unstrained, ordered cell of eight atoms, and not a random alloy. The insulator was melted and quenched between the faces by the learned potential PET-MAD, with every mass set to 25 u, under restraints that keep the channel whole, its back bonds free of anions, the anions apart and the film unpolarised. Then r²SCAN relaxed it for up to about eight steps at one k-point, with the channel's inner planes held, and lined up the two sides by the potentials at their atoms. The insulator's edges are medians over 6 cells of the glass alone, which PET-MAD quenched and r²SCAN relaxed. They are from PBE0 with 1/ε∞ of exact exchange, in one snapshot of PET-MAD's zero-point and 300 K vibrations. The channel's edges are HSE06's at r²SCAN's lattice, with the valence edge raised as spin–orbit coupling raises r²SCAN's. The code is our DFT code, but for the channel's lattice and spin–orbit shift and the glass's ε∞, which are VASP's.", "check_against_measurements": {"summary": "This method failed its check, against internal photoemission from one group on 12 channels and photoemission from seven groups on silicon. Between channels, a change in the insulator's conduction edge over the channel's valence edge was 0.68 eV off (root mean square), where 0.5 was allowed and predicting no change gives 0.70. A change of insulator was 0.69 eV off for electrons, against 0.64, and 0.87 for holes, against 0.92. Without silica, both were about twice as far off as predicting no change. Against internal photoemission, the conduction edges of insulators other than silica lay 0.5 eV too low on silicon, on average, and 0.5 eV too high on germanium. Barriers for holes were 0.7 eV too high on average, and Al₂O₃'s and HfO₂'s on silicon 0.9 to 2.3 eV too high. Nine of the alloy channels weren't compared, SiGe among them. The channel's gap, which the barrier for electrons subtracts, is unchecked, as are the density, the permittivity and the bonds.", "properties": {}}, "caveats": ["The potential feels no long-range field, and it sets where the ions near the interface end up, and so the interface's dipole. Melting eight pairs again in r²SCAN moved their mean barriers by up to 0.7 eV, and the standard errors leave that out.", "A stack has a gap if r²SCAN gives it over 0.3 eV at its one k-point. The others are averaged in, and the mean is unsound if they are the majority.", "By our own rule, a cell is partly crystallised if its cations' strongest Bragg peak is over half a perfect crystal's. Glassy ones have 0.15 to 0.4 of it, and some lie between.", "The hybrid's gaps of these glasses can miss those of real films by about 2 eV either way. Silica's is 9.9 eV against a measured 8.9 (Afanas'ev and Stesmans, 2000)."], "caution": "Some of these results are doubtful; see the notes after them.", "this_stack": {"electron_barrier_ev": 3.644, "hole_barrier_ev": 4.198, "r2scan_gap_at_one_k_point_ev": 0.739}, "mean_of_all_stacks": {"electron_barrier_ev": 3.908, "hole_barrier_ev": 3.934, "percent_with_a_gap": 70.0}, "partly_crystallised": false, "strongest_bragg_peak_of_the_cations": 0.174, "mean_atom_of_the_channel_faces": {"bonds_to_insulator_anions": 2.0, "bonds_to_insulator_cations": 0.25, "bonds_along_the_face": 0.0, "share_with_under_four_bonds": 0.0}, "largest_force_left_ev_angstrom": 0.17, "quench_ps": 14.1, "structure_from_learned_potential": {"lattice_angstrom": [[11.592, 0.0, 0.0], [0.0, 11.592, 0.0], [0.0, 0.0, 35.584]], "sites_fractional": [["Ge", 0.0288, 0.9958, 0.4057], ["Ge", 0.209, 0.2291, 0.4065], ["Ge", 0.0111, 0.4895, 0.4097], ["Ge", 0.2807, 0.8005, 0.4131], ["Ge", 0.494, 0.0017, 0.4132], ["Ge", 0.7816, 0.2938, 0.4081], ["Ge", 0.5048, 0.447, 0.4063], ["Ge", 0.7305, 0.7717, 0.4113], ["Ge", 0.1165, 0.3702, 0.3642], ["Sn", 0.4021, 0.1689, 0.3761], ["Ge", 0.1455, 0.8767, 0.3628], ["Sn", 0.3755, 0.6172, 0.3768], ["Ge", 0.65, 0.388, 0.3616], ["Sn", 0.8714, 0.1207, 0.3713], ["Ge", 0.6097, 0.8827, 0.3676], ["Sn", 0.8763, 0.6333, 0.373], ["Ge", 0.9958, 0.2468, 0.325], ["Ge", 0.2663, 0.0169, 0.3273], ["Ge", 0.0071, 0.7556, 0.3273], ["Ge", 0.2475, 0.4982, 0.3281], ["Ge", 0.5187, 0.2656, 0.3239], ["Ge", 0.7423, 0.9956, 0.3271], ["Ge", 0.4969, 0.7459, 0.3282], ["Ge", 0.7633, 0.5129, 0.3235], ["Ge", 0.125, 0.125, 0.2864], ["Ge", 0.375, 0.375, 0.2864], ["Ge", 0.125, 0.625, 0.2864], ["Ge", 0.375, 0.875, 0.2864], ["Ge", 0.625, 0.125, 0.2864], ["Ge", 0.875, 0.375, 0.2864], ["Ge", 0.625, 0.625, 0.2864], ["Ge", 0.875, 0.875, 0.2864], ["Ge", 0.0041, 0.9959, 0.247], ["Ge", 0.2459, 0.2541, 0.247], ["Ge", 0.0041, 0.4959, 0.247], ["Ge", 0.2459, 0.7541, 0.247], ["Ge", 0.5041, 0.9959, 0.247], ["Ge", 0.7459, 0.2541, 0.247], ["Ge", 0.5041, 0.4959, 0.247], ["Ge", 0.7459, 0.7541, 0.247], ["Ge", 0.125, 0.375, 0.205], ["Sn", 0.375, 0.125, 0.205], ["Ge", 0.125, 0.875, 0.205], ["Sn", 0.375, 0.625, 0.205], ["Ge", 0.625, 0.375, 0.205], ["Sn", 0.875, 0.125, 0.205], ["Ge", 0.625, 0.875, 0.205], ["Sn", 0.875, 0.625, 0.205], ["Ge", 0.0041, 0.2541, 0.1629], ["Ge", 0.2459, 0.9959, 0.1629], ["Ge", 0.0041, 0.7541, 0.1629], ["Ge", 0.2459, 0.4959, 0.1629], ["Ge", 0.5041, 0.2541, 0.1629], ["Ge", 0.7459, 0.9959, 0.1629], ["Ge", 0.5041, 0.7541, 0.1629], ["Ge", 0.7459, 0.4959, 0.1629], ["Ge", 0.125, 0.125, 0.1235], ["Ge", 0.375, 0.375, 0.1235], ["Ge", 0.125, 0.625, 0.1235], ["Ge", 0.375, 0.875, 0.1235], ["Ge", 0.625, 0.125, 0.1235], ["Ge", 0.875, 0.375, 0.1235], ["Ge", 0.625, 0.625, 0.1235], ["Ge", 0.875, 0.875, 0.1235], ["Ge", 0.0093, 0.991, 0.0823], ["Ge", 0.2507, 0.2496, 0.0817], ["Ge", 0.999, 0.4999, 0.0857], ["Ge", 0.2494, 0.7513, 0.0868], ["Ge", 0.496, 0.0061, 0.081], ["Ge", 0.7653, 0.2375, 0.083], ["Ge", 0.5157, 0.4852, 0.0834], ["Ge", 0.7379, 0.76, 0.0822], ["Ge", 0.1273, 0.3838, 0.0465], ["Sn", 0.3802, 0.139, 0.0312], ["Ge", 0.1325, 0.864, 0.0433], ["Sn", 0.3868, 0.6289, 0.0475], ["Ge", 0.6417, 0.3543, 0.0434], ["Sn", 0.8801, 0.0965, 0.0326], ["Ge", 0.6197, 0.8871, 0.0395], ["Sn", 0.8716, 0.6259, 0.0425], ["Ge", 0.028, 0.3044, 0.9911], ["Ge", 0.2549, 0.9723, 0.9983], ["Ge", 0.0341, 0.7178, 0.0023], ["Ge", 0.243, 0.5152, 0.008], ["Ge", 0.5632, 0.2327, 0.9899], ["Ge", 0.7298, 0.9862, 0.989], ["Ge", 0.4773, 0.7724, 0.0003], ["Ge", 0.7829, 0.4567, 0.0038], ["O", 0.3241, 0.7826, 0.7074], ["O", 0.6413, 0.7485, 0.6562], ["Mg", 0.5245, 0.3821, 0.5529], ["O", 0.8808, 0.3556, 0.9801], ["O", 0.5849, 0.931, 0.8502], ["O", 0.1769, 0.1665, 0.7523], ["Si", 0.6439, 0.2325, 0.6082], ["O", 0.3699, 0.4564, 0.5634], ["Mg", 0.2033, 0.9867, 0.4661], ["O", 0.1759, 0.4098, 0.7122], ["O", 0.5257, 0.3353, 0.5001], ["Si", 0.8845, 0.8694, 0.6288], ["Mg", 0.5955, 0.0099, 0.8016], ["O", 0.8321, 0.8709, 0.6744], ["O", 0.9562, 0.1834, 0.8997], ["Si", 0.1128, 0.486, 0.745], ["Mg", 0.0129, 0.1222, 0.6464], ["O", 0.8154, 0.4021, 0.6678], ["O", 0.7272, 0.6272, 0.5984], ["O", 0.4518, 0.8122, 0.8994], ["O", 0.1745, 0.2088, 0.6756], ["O", 0.321, 0.2212, 0.844], ["Si", 0.974, 0.8995, 0.8733], ["O", 0.0021, 0.0168, 0.8467], ["Si", 0.8705, 0.6245, 0.6], ["Si", 0.5083, 0.343, 0.8068], ["Mg", 0.9571, 0.9275, 0.7133], ["Mg", 0.8612, 0.4442, 0.7187], ["Mg", 0.8661, 0.9925, 0.8087], ["Mg", 0.3378, 0.6472, 0.7353], ["O", 0.0273, 0.9452, 0.457], ["Mg", 0.4196, 0.4464, 0.6183], ["Mg", 0.668, 0.9644, 0.5727], ["O", 0.6288, 0.8488, 0.5309], ["O", 0.7506, 0.0956, 0.8424], ["O", 0.7691, 0.1195, 0.7103], ["Si", 0.2482, 0.3292, 0.683], ["Si", 0.3382, 0.9344, 0.801], ["Si", 0.2819, 0.0983, 0.8653], ["O", 0.2193, 0.2925, 0.4507], ["Si", 0.7177, 0.2175, 0.8237], ["Mg", 0.1455, 0.665, 0.4792], ["Si", 0.1596, 0.1119, 0.7102], ["O", 0.3703, 0.0439, 0.8928], ["O", 0.4325, 0.0279, 0.7861], ["O", 0.0291, 0.074, 0.7004], ["Mg", 0.0326, 0.7038, 0.7421], ["O", 0.036, 0.2315, 0.8285], ["O", 0.7269, 0.7933, 0.9057], ["O", 0.5719, 0.7043, 0.8516], ["O", 0.1853, 0.5648, 0.5217], ["O", 0.7566, 0.3177, 0.6023], ["O", 0.0789, 0.3407, 0.9461], ["O", 0.9898, 0.5418, 0.7308], ["Si", 0.1636, 0.2472, 0.4912], ["Si", 0.7596, 0.8077, 0.7638], ["O", 0.6536, 0.7965, 0.4546], ["Mg", 0.8715, 0.3485, 0.4798], ["O", 0.9831, 0.9639, 0.6303], ["Mg", 0.1191, 0.6992, 0.9186], ["O", 0.7171, 0.5133, 0.9631], ["Mg", 0.3502, 0.9176, 0.9257], ["O", 0.8245, 0.8988, 0.4936], ["O", 0.9184, 0.6551, 0.5575], ["O", 0.0899, 0.4027, 0.7808], ["O", 0.567, 0.506, 0.4484], ["O", 0.2092, 0.8011, 0.4573], ["O", 0.897, 0.8107, 0.7528], ["O", 0.5592, 0.5345, 0.6431], ["O", 0.9203, 0.7283, 0.6258], ["O", 0.3734, 0.8781, 0.9805], ["Mg", 0.6199, 0.5951, 0.8139], ["O", 0.6436, 0.1108, 0.9738], ["O", 0.3676, 0.3741, 0.9039], ["Si", 0.2345, 0.8737, 0.7224], ["Mg", 0.9254, 0.3375, 0.9198], ["Si", 0.2917, 0.4724, 0.5265], ["Mg", 0.2076, 0.4287, 0.9231], ["O", 0.146, 0.0908, 0.4198], ["O", 0.6307, 0.9724, 0.6761], ["O", 0.8899, 0.2956, 0.7433], ["O", 0.1347, 0.6102, 0.9878], ["O", 0.3766, 0.5046, 0.4905], ["Mg", 0.0597, 0.3993, 0.8346], ["O", 0.0272, 0.2901, 0.492], ["O", 0.9644, 0.2688, 0.6289], ["O", 0.3954, 0.8316, 0.8251], ["O", 0.4135, 0.4127, 0.8302], ["O", 0.6399, 0.1226, 0.5818], ["Mg", 0.7555, 0.7266, 0.8519], ["O", 0.2982, 0.3982, 0.6491], ["O", 0.7128, 0.192, 0.7781], ["Si", 0.4747, 0.2599, 0.7262], ["O", 0.1563, 0.1227, 0.885], ["Si", 0.869, 0.3653, 0.6271], ["O", 0.9729, 0.7293, 0.4876], ["Mg", 0.0459, 0.0712, 0.9377], ["O", 0.9073, 0.5055, 0.5018], ["O", 0.0003, 0.1504, 0.9896], ["O", 0.5829, 0.3265, 0.9507], ["O", 0.8584, 0.8639, 0.8484], ["O", 0.5355, 0.3212, 0.6021], ["O", 0.5452, 0.1449, 0.7171], ["O", 0.9003, 0.3867, 0.4253], ["Si", 0.7087, 0.8176, 0.4963], ["Si", 0.4979, 0.823, 0.8569], ["O", 0.2498, 0.0054, 0.7058], ["O", 0.5788, 0.5301, 0.5252], ["O", 0.0999, 0.837, 0.7183], ["O", 0.7347, 0.2744, 0.455], ["O", 0.3627, 0.9267, 0.4287], ["O", 0.6417, 0.1982, 0.6539], ["O", 0.2563, 0.8838, 0.769], ["Si", 0.6937, 0.8467, 0.6829], ["O", 0.8721, 0.8325, 0.4249], ["Si", 0.9271, 0.8521, 0.4667], ["Si", 0.6475, 0.1056, 0.688], ["Si", 0.8065, 0.4367, 0.8631], ["O", 0.7575, 0.6855, 0.5074], ["O", 0.9274, 0.9542, 0.9132], ["Si", 0.8879, 0.637, 0.5142], ["O", 0.5499, 0.3748, 0.7158], ["O", 0.485, 0.5827, 0.7471], ["O", 0.521, 0.6977, 0.5926], ["O", 0.9906, 0.7529, 0.9562], ["Mg", 0.5835, 0.7008, 0.9147], ["O", 0.0697, 0.8048, 0.8791], ["O", 0.7291, 0.9338, 0.7815], ["Si", 0.6452, 0.438, 0.9317], ["O", 0.7802, 0.8898, 0.6007], ["O", 0.506, 0.6813, 0.9633], ["O", 0.2561, 0.0233, 0.8264], ["O", 0.4748, 0.3004, 0.4183], ["Mg", 0.7283, 0.9532, 0.8781], ["O", 0.2182, 0.3504, 0.5189], ["O", 0.6821, 0.8017, 0.7253], ["O", 0.4458, 0.2707, 0.7721], ["O", 0.7501, 0.5532, 0.8489], ["O", 0.9093, 0.4927, 0.6087], ["O", 0.3539, 0.2667, 0.7069], ["O", 0.1852, 0.6036, 0.7533], ["Si", 0.8237, 0.1751, 0.7485], ["O", 0.1922, 0.9834, 0.9532], ["Mg", 0.8481, 0.8307, 0.9412], ["O", 0.7272, 0.7073, 0.7932], ["Mg", 0.5692, 0.2272, 0.4613], ["Mg", 0.398, 0.5352, 0.9316], ["O", 0.7925, 0.3305, 0.8328], ["O", 0.56, 0.0643, 0.4511], ["O", 0.7052, 0.5161, 0.7238], ["O", 0.9178, 0.0929, 0.7686], ["Mg", 0.6557, 0.4338, 0.6725], ["O", 0.5607, 0.5266, 0.9114], ["O", 0.2434, 0.5949, 0.9168], ["Si", 0.5836, 0.4909, 0.7424], ["Si", 0.031, 0.1473, 0.8636], ["Mg", 0.6174, 0.6748, 0.55], ["O", 0.7497, 0.3877, 0.9033], ["O", 0.5815, 0.2519, 0.8316], ["Si", 0.3239, 0.3576, 0.8623], ["Mg", 0.0336, 0.2372, 0.7726], ["O", 0.1952, 0.1169, 0.4989], ["O", 0.1945, 0.404, 0.8633], ["O", 0.9421, 0.4402, 0.8733], ["Si", 0.6051, 0.6548, 0.6245], ["O", 0.0885, 0.5318, 0.4497], ["Si", 0.515, 0.4729, 0.4895], ["Mg", 0.3099, 0.1595, 0.787], ["O", 0.3098, 0.4425, 0.9719], ["O", 0.5951, 0.4394, 0.7873], ["Mg", 0.0716, 0.4525, 0.502]]}, "structure_after_r2scan": {"lattice_angstrom": [[11.592, 0.0, 0.0], [0.0, 11.592, 0.0], [0.0, 0.0, 35.584]], "sites_fractional": [["Ge", 0.031, 0.9932, 0.4045], ["Ge", 0.211, 0.2267, 0.4057], ["Ge", 0.0061, 0.4821, 0.4087], ["Ge", 0.2796, 0.795, 0.4124], ["Ge", 0.4933, 0.9972, 0.4128], ["Ge", 0.7767, 0.289, 0.4078], ["Ge", 0.5047, 0.4436, 0.4082], ["Ge", 0.7332, 0.7688, 0.4078], ["Ge", 0.1155, 0.3659, 0.3639], ["Sn", 0.3973, 0.1579, 0.3747], ["Ge", 0.1456, 0.8726, 0.3623], ["Sn", 0.3757, 0.6109, 0.3771], ["Ge", 0.6454, 0.3852, 0.3621], ["Sn", 0.8705, 0.1175, 0.3718], ["Ge", 0.6102, 0.8814, 0.3665], ["Sn", 0.8755, 0.6265, 0.3718], ["Ge", 0.9938, 0.2451, 0.3246], ["Ge", 0.2645, 0.0147, 0.3268], ["Ge", 0.0053, 0.7542, 0.3267], ["Ge", 0.2452, 0.4961, 0.3275], ["Ge", 0.5146, 0.262, 0.324], ["Ge", 0.7418, 0.9949, 0.3262], ["Ge", 0.4964, 0.7438, 0.3278], ["Ge", 0.759, 0.508, 0.323], ["Ge", 0.125, 0.125, 0.2864], ["Ge", 0.375, 0.375, 0.2864], ["Ge", 0.125, 0.625, 0.2864], ["Ge", 0.375, 0.875, 0.2864], ["Ge", 0.625, 0.125, 0.2864], ["Ge", 0.875, 0.375, 0.2864], ["Ge", 0.625, 0.625, 0.2864], ["Ge", 0.875, 0.875, 0.2864], ["Ge", 0.0041, 0.9959, 0.247], ["Ge", 0.2459, 0.2541, 0.247], ["Ge", 0.0041, 0.4959, 0.247], ["Ge", 0.2459, 0.7541, 0.247], ["Ge", 0.5041, 0.9959, 0.247], ["Ge", 0.7459, 0.2541, 0.247], ["Ge", 0.5041, 0.4959, 0.247], ["Ge", 0.7459, 0.7541, 0.247], ["Ge", 0.125, 0.375, 0.205], ["Sn", 0.375, 0.125, 0.205], ["Ge", 0.125, 0.875, 0.205], ["Sn", 0.375, 0.625, 0.205], ["Ge", 0.625, 0.375, 0.205], ["Sn", 0.875, 0.125, 0.205], ["Ge", 0.625, 0.875, 0.205], ["Sn", 0.875, 0.625, 0.205], ["Ge", 0.0041, 0.2541, 0.1629], ["Ge", 0.2459, 0.9959, 0.1629], ["Ge", 0.0041, 0.7541, 0.1629], ["Ge", 0.2459, 0.4959, 0.1629], ["Ge", 0.5041, 0.2541, 0.1629], ["Ge", 0.7459, 0.9959, 0.1629], ["Ge", 0.5041, 0.7541, 0.1629], ["Ge", 0.7459, 0.4959, 0.1629], ["Ge", 0.125, 0.125, 0.1235], ["Ge", 0.375, 0.375, 0.1235], ["Ge", 0.125, 0.625, 0.1235], ["Ge", 0.375, 0.875, 0.1235], ["Ge", 0.625, 0.125, 0.1235], ["Ge", 0.875, 0.375, 0.1235], ["Ge", 0.625, 0.625, 0.1235], ["Ge", 0.875, 0.875, 0.1235], ["Ge", 0.0076, 0.9909, 0.0828], ["Ge", 0.2463, 0.253, 0.0822], ["Ge", 0.9958, 0.503, 0.086], ["Ge", 0.2508, 0.748, 0.0862], ["Ge", 0.4917, 0.011, 0.0828], ["Ge", 0.7625, 0.2407, 0.0834], ["Ge", 0.5095, 0.4909, 0.0837], ["Ge", 0.7361, 0.7616, 0.0832], ["Ge", 0.1191, 0.3833, 0.0467], ["Sn", 0.3705, 0.138, 0.0319], ["Ge", 0.1277, 0.8604, 0.0439], ["Sn", 0.3828, 0.6273, 0.0434], ["Ge", 0.6344, 0.3586, 0.0458], ["Sn", 0.8745, 0.0967, 0.0344], ["Ge", 0.6195, 0.8966, 0.044], ["Sn", 0.8651, 0.6269, 0.0421], ["Ge", 0.0141, 0.3042, 0.9921], ["Ge", 0.2482, 0.9701, 0.9999], ["Ge", 0.0255, 0.7185, 0.0019], ["Ge", 0.2322, 0.5118, 0.0067], ["Ge", 0.5526, 0.2361, 0.995], ["Ge", 0.7229, 0.9918, 0.9909], ["Ge", 0.4825, 0.7871, 0.0044], ["Ge", 0.7708, 0.4575, 0.0055], ["O", 0.3073, 0.7806, 0.711], ["O", 0.6061, 0.736, 0.6573], ["Mg", 0.5227, 0.3829, 0.5557], ["O", 0.8639, 0.3491, 0.9836], ["O", 0.5566, 0.9227, 0.8481], ["O", 0.1456, 0.162, 0.7547], ["Si", 0.6203, 0.218, 0.6072], ["O", 0.3601, 0.4511, 0.5629], ["Mg", 0.2028, 0.9813, 0.465], ["O", 0.1416, 0.4015, 0.7121], ["O", 0.5278, 0.3306, 0.5025], ["Si", 0.8531, 0.8576, 0.6298], ["Mg", 0.5672, 0.9991, 0.799], ["O", 0.7946, 0.8521, 0.6739], ["O", 0.9345, 0.1787, 0.9018], ["Si", 0.0803, 0.4803, 0.7445], ["Mg", 0.9807, 0.119, 0.6507], ["O", 0.7754, 0.4032, 0.6653], ["O", 0.7024, 0.6245, 0.5973], ["O", 0.4301, 0.8072, 0.8998], ["O", 0.1423, 0.1987, 0.6777], ["O", 0.2931, 0.2146, 0.8428], ["Si", 0.9533, 0.8964, 0.8726], ["O", 0.9791, 0.0157, 0.8471], ["Si", 0.8454, 0.6172, 0.5986], ["Si", 0.4845, 0.3365, 0.8065], ["Mg", 0.9369, 0.9098, 0.7038], ["Mg", 0.8281, 0.4412, 0.7165], ["Mg", 0.8415, 0.9907, 0.809], ["Mg", 0.3106, 0.6459, 0.74], ["O", 0.0246, 0.942, 0.4558], ["Mg", 0.3888, 0.4282, 0.6172], ["Mg", 0.6425, 0.9531, 0.5701], ["O", 0.6189, 0.8465, 0.5258], ["O", 0.7236, 0.0903, 0.8433], ["O", 0.7398, 0.108, 0.7124], ["Si", 0.2163, 0.3194, 0.6843], ["Si", 0.3074, 0.9243, 0.8019], ["Si", 0.2585, 0.0932, 0.8659], ["O", 0.2097, 0.2909, 0.45], ["Si", 0.6889, 0.2114, 0.8248], ["Mg", 0.14, 0.6607, 0.478], ["Si", 0.1282, 0.1044, 0.7133], ["O", 0.3506, 0.0442, 0.8933], ["O", 0.4018, 0.0157, 0.7854], ["O", 0.9976, 0.0664, 0.7043], ["Mg", 0.0057, 0.6977, 0.7413], ["O", 0.0129, 0.2307, 0.8306], ["O", 0.7103, 0.7923, 0.904], ["O", 0.5471, 0.6971, 0.8515], ["O", 0.1803, 0.5594, 0.5201], ["O", 0.7296, 0.3078, 0.5995], ["O", 0.0556, 0.3428, 0.9465], ["O", 0.9592, 0.5369, 0.7293], ["Si", 0.1567, 0.2417, 0.4902], ["Si", 0.7378, 0.8019, 0.7633], ["O", 0.6506, 0.7932, 0.4502], ["Mg", 0.8655, 0.3421, 0.4794], ["O", 0.9513, 0.951, 0.6393], ["Mg", 0.1016, 0.6987, 0.9157], ["O", 0.7074, 0.5097, 0.9639], ["Mg", 0.3399, 0.9198, 0.9275], ["O", 0.8186, 0.8957, 0.4904], ["O", 0.8978, 0.6496, 0.557], ["O", 0.0544, 0.4008, 0.7809], ["O", 0.5671, 0.5021, 0.4503], ["O", 0.2054, 0.7962, 0.4561], ["O", 0.8724, 0.805, 0.7496], ["O", 0.5232, 0.5353, 0.6358], ["O", 0.8944, 0.7193, 0.6255], ["O", 0.3721, 0.884, 0.9825], ["Mg", 0.5971, 0.5916, 0.8128], ["O", 0.634, 0.1165, 0.9782], ["O", 0.3442, 0.3651, 0.9014], ["Si", 0.2096, 0.8667, 0.7237], ["Mg", 0.9003, 0.3322, 0.9215], ["Si", 0.2852, 0.4654, 0.5252], ["Mg", 0.1807, 0.4255, 0.9213], ["O", 0.1488, 0.0859, 0.4185], ["O", 0.5975, 0.9602, 0.6792], ["O", 0.8521, 0.2948, 0.742], ["O", 0.1238, 0.6087, 0.9887], ["O", 0.3732, 0.494, 0.4899], ["Mg", 0.0308, 0.3981, 0.8352], ["O", 0.0205, 0.2843, 0.4915], ["O", 0.9305, 0.2636, 0.6318], ["O", 0.3652, 0.8206, 0.8258], ["O", 0.3857, 0.4071, 0.828], ["O", 0.6158, 0.1124, 0.579], ["Mg", 0.7358, 0.7214, 0.8511], ["O", 0.27, 0.3834, 0.6498], ["O", 0.6787, 0.1867, 0.779], ["Si", 0.4459, 0.2574, 0.7257], ["O", 0.1339, 0.1178, 0.8865], ["Si", 0.8355, 0.3598, 0.6262], ["O", 0.9674, 0.7263, 0.4877], ["Mg", 0.0339, 0.0656, 0.9385], ["O", 0.901, 0.5021, 0.5008], ["O", 0.9938, 0.1496, 0.9908], ["O", 0.5602, 0.3307, 0.9555], ["O", 0.8364, 0.8627, 0.848], ["O", 0.5112, 0.3073, 0.6042], ["O", 0.5173, 0.1455, 0.7142], ["O", 0.8954, 0.3811, 0.4249], ["Si", 0.7027, 0.8147, 0.492], ["Si", 0.4712, 0.8144, 0.8565], ["O", 0.2211, 0.0004, 0.7085], ["O", 0.5704, 0.5291, 0.5267], ["O", 0.0788, 0.8241, 0.7155], ["O", 0.7299, 0.2676, 0.4545], ["O", 0.3626, 0.9194, 0.428], ["O", 0.6292, 0.1749, 0.6514], ["O", 0.2199, 0.875, 0.771], ["Si", 0.6582, 0.8335, 0.6844], ["O", 0.8746, 0.8248, 0.4231], ["Si", 0.9248, 0.8481, 0.4651], ["Si", 0.6219, 0.0947, 0.6881], ["Si", 0.779, 0.43, 0.8641], ["O", 0.7494, 0.6829, 0.504], ["O", 0.9177, 0.9472, 0.914], ["Si", 0.8783, 0.6334, 0.5127], ["O", 0.513, 0.377, 0.7147], ["O", 0.458, 0.5793, 0.7514], ["O", 0.5084, 0.722, 0.5886], ["O", 0.9775, 0.749, 0.9558], ["Mg", 0.5675, 0.7033, 0.9155], ["O", 0.047, 0.7979, 0.8758], ["O", 0.7069, 0.9281, 0.781], ["Si", 0.6249, 0.4377, 0.9348], ["O", 0.7584, 0.8852, 0.5993], ["O", 0.5463, 0.7169, 0.9683], ["O", 0.2303, 0.014, 0.8283], ["O", 0.4728, 0.2988, 0.4202], ["Mg", 0.6998, 0.9475, 0.8761], ["O", 0.2113, 0.3442, 0.5183], ["O", 0.6513, 0.7888, 0.7269], ["O", 0.425, 0.2612, 0.7721], ["O", 0.7232, 0.5463, 0.8494], ["O", 0.8806, 0.4843, 0.6071], ["O", 0.3199, 0.2604, 0.71], ["O", 0.1555, 0.5961, 0.7532], ["Si", 0.7915, 0.1728, 0.7495], ["O", 0.1834, 0.9791, 0.955], ["Mg", 0.8314, 0.8254, 0.9403], ["O", 0.7098, 0.7027, 0.7938], ["Mg", 0.5644, 0.2218, 0.4623], ["Mg", 0.3723, 0.5178, 0.9261], ["O", 0.7664, 0.323, 0.8341], ["O", 0.5565, 0.0574, 0.4517], ["O", 0.6716, 0.5158, 0.7224], ["O", 0.8871, 0.1024, 0.7727], ["Mg", 0.6194, 0.4491, 0.6706], ["O", 0.5384, 0.5294, 0.9166], ["O", 0.222, 0.5899, 0.9148], ["Si", 0.5538, 0.4868, 0.7429], ["Si", 0.0077, 0.1446, 0.865], ["Mg", 0.6038, 0.6799, 0.5468], ["O", 0.7209, 0.383, 0.9044], ["O", 0.5544, 0.2501, 0.8337], ["Si", 0.2972, 0.3512, 0.86], ["Mg", 0.0011, 0.2353, 0.7744], ["O", 0.1909, 0.1119, 0.4977], ["O", 0.1696, 0.4015, 0.862], ["O", 0.9144, 0.4355, 0.8749], ["Si", 0.5763, 0.6579, 0.6208], ["O", 0.0816, 0.5279, 0.4486], ["Si", 0.5125, 0.4664, 0.4908], ["Mg", 0.2839, 0.1511, 0.7867], ["O", 0.2903, 0.4381, 0.9692], ["O", 0.5729, 0.4304, 0.7865], ["Mg", 0.0656, 0.4473, 0.5005]]}, "definitions": "The barrier for holes is the channel's valence edge less the insulator's, and that for electrons is the insulator's conduction edge less the channel's. By our own rule, the glass's valence edge passes over one filled level for every 20 anions, which in oxides usually puts it 0.2 to 0.7 eV under the highest, and with nitrogen can put it further. Its conduction edge passes over up to as many empty levels that are spread over fewer than ten atoms.", "notes_on_the_results": {"caveats": ["The channel has next to no gap in this calculation, and any that the real one has would lower the barrier for electrons."]}, "run_times": ["r²SCAN and HSE06 on the channel's crystal in our DFT code (8 atoms): 55 s on 16 vCPUs (Intel Xeon).", "melt, quench and vibrations of the glass with PET-MAD, 6 runs (120 atoms): 3,242 to 4,259 s each on 4 vCPUs (AMD EPYC).", "r²SCAN relaxation of the glass in our DFT code, 6 runs (120 atoms): 161 to 710 s each on 16 vCPUs (Intel Xeon).", "levels of the glass in our DFT code, once with HSE06 and twice with dielectric-dependent PBE0, 6 runs (120 atoms): 285 to 844 s each on 16 vCPUs (AMD EPYC, Intel Xeon).", "melt and quench of the insulator on the channel with PET-MAD, 10 runs (259 atoms): 1,016 to 1,656 s each on 16 vCPUs (AMD EPYC).", "r²SCAN relaxation of the stack in our DFT code, 10 runs (259 atoms): 258 to 448 s each on 16 vCPUs (AMD EPYC, Intel Xeon)."]}